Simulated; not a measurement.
{"film": "amorphous In₂O₃", "defect": "one added H", "method": "Plane-wave PAW DFT in VASP 6.6.1, with the potentials In_d, Ga_d_GW, Zn, O and H, at 450 eV, in a periodic amorphous cell of about 72 metal atoms, made self-consistent at the one k-point (¼, ¼, ¼). Each run begins with a rough one in PBEsol, which in a charged cell gives a BRMIX warning, as it starts from neutral atoms. Every run is a single point at a structure that r²SCAN relaxed in our DFT code, in a cell that a learned potential had quenched. A defect's structure is a minimum from a search about one site. It needn't be the lowest there, nor its charge the stable one. The cell has one defect for about 100 O, and a uniform background cancels any charge. Its O are matched to the perfect film's by the least movement, which also names any vacant site, and a distance from the defect is from the nearest of that site and its H. The O K edge is the absorption of X-rays by one O's 1s electron, in the dipole approximation, as the mean of three polarisations. The cell is made self-consistent, without spin, with a whole 1s electron or half of one taken from that O and from the cell, in the meta-GGA r²SCAN or LAK. With that density held, the empty levels are found at four special k-points. A line's energy is its level, plus the cost in total energy of the whole hole in the same functional, plus one constant for each method, which puts crystalline ZnO's highest peak at 537.6 eV, the median of seven published spectra, which span 1.1 eV. Lines are Gaussians, 1 eV wide at half height, and there are no vibrations or excitations of a second electron. Everything is for 528 to 548 eV. The edge is where the cross-section first reaches 0.25 Mb, the mean energy is weighted by it, and a peak is a maximum that stands out by 3% of the highest. An initial-state shift is the depth of r²SCAN's 1s level with no hole, less the mean in the perfect cell. For that, the levels of the half of the atoms that lie furthest from the defect are aligned with the perfect cell's. The O is the hydroxyl's, or at a vacancy the one within 4 Å whose level the vacancy changes most, up or down. It's compared with the O at the same site of the perfect film. A film's spectrum would be the mean over all its O. The initial-state shifts aren't corrected for the charged defect's periodic images or background. In, Ga and Zn count as bonded to O within 2.65, 2.35 and 2.5 Å, and to H within 2.45, 2.2 and 2.25, and H to O within 1.3.", "film's_making": "The film is modelled by 7 cubic, periodic and stoichiometric cells of 180 atoms, with no surface and no hydrogen of their own. A learned potential cooled each from a melt, at 30 K/ps from 1,900 to 700 K, at no pressure. Most compositions were cooled more slowly, but those like this one then tend to crystallise. 5 more of this film's cells were dropped for beginning to crystallise. r²SCAN relaxed the cells to zero pressure, though a cube keeps a shear stress of about 1 GPa, and aged them: it put a vacancy (neutral, and +2) or a proton at each O, or a hydride beside each metal atom, relaxed, undid that and relaxed again, and kept any form that was over 0.04 eV lower with no O–O or metal–metal bond. A wider search can still find lower ones. A sputtered or ALD film isn't made so, and its structure may differ.", "known_errors": "At three sites in r²SCAN with a whole hole, a 3×3×3 mesh in place of the four k-points changed the cross-section by 1% on average, and moved the edge and peaks by at most 0.1 eV, though a faint peak can come or go. No larger cell was tried, and no second code has repeated a spectrum.", "lab_check": "Six measured peaks of crystalline β-Ga₂O₃, In₂O₃ and Mg(OH)₂ were compared with our nearest ones. On the scale that we had fixed beforehand, from the highest peaks of ZnO and MgO, r²SCAN's with a whole hole were 1.0 eV off on average, or 30% of the peaks' spacing, which misses our bar of 15%. That matched different peaks of MgO, so after seeing the spectra we set the scale here on ZnO alone. On it the miss is 0.5 eV (15%) with a whole hole in either functional, which is no fresh test. Half a hole does as well on the oxides, but gives no separate first peak in the hydroxide. The heights weren't checked, and we found no measured spectrum of a film like these or of a defect.", "series": "O K edges: added H atoms in amorphous In₂O₃", "cell": {"name": "cell 5, site 125", "atoms_with_no_defect": "In72 O108", "side_Å": 13.43, "film's_density_g/cm³": 6.77}, "charge": "+1", "hydrogen_is": "a hydroxyl", "atoms_within_4_Å_of_the_defect_or_described_below,_by_their_numbers_in_this_cell,_xyz_in_Å": "H 180: 0.00 0.00 0.00; O 105: -0.43 -0.56 -0.73; O 158: 0.62 0.90 1.19; In 0: -1.69 1.18 -1.48; In 19: -0.39 -2.45 0.77; In 27: 0.98 -0.86 -2.32; O 159: 1.70 -1.88 0.81; O 130: -2.25 1.55 0.53; In 59: 2.66 0.25 0.93; O 147: 2.56 0.29 -1.21; In 10: -0.44 2.68 0.89; O 125: 0.06 2.50 -1.41; O 166: -0.89 -1.47 2.55; In 62: 0.24 0.22 3.13; In 61: 2.13 2.28 -2.01; O 76: -2.48 -2.81 0.16; O 80: -0.04 -3.72 -0.84; O 77: 1.45 0.75 -3.51; O 136: -0.58 -2.18 -3.19; O 167: 2.43 -0.40 3.06", "O": "atom 105", "is": "a hydroxyl's O", "neighbours_(and_how_many_O_each_metal_has)": "In at 2.14 Å (5 O), In at 2.27 Å (6 O), In at 2.42 Å (6 O); H at 1.015 Å", "from_the_defect_Å": 1.02, "in_the_perfect_film": "In at 2.08 Å (5 O), In at 2.17 Å (6 O), In at 2.20 Å (6 O), In at 2.58 Å (6 O)", "moved_from_there_Å": 0.45, "initial-state_shift_in_r²SCAN_eV": 1.13, "of_which_the_change_from_the_perfect_film_eV": 1.17, "absorption_in_the_perfect_film": {"cross-section_in_Mb_at_every_0.5_eV_from_528_eV": {"r²SCAN, whole hole": "0.00 0.00 0.00 0.00 0.02 0.07 0.17 0.30 0.50 0.74 0.96 1.08 0.99 0.78 0.60 0.59 0.65 0.71 0.71 0.76 0.81 0.71 0.61 0.55 0.49 0.39 0.31 0.28 0.30 0.28 0.23 0.20 0.20 0.21 0.24 0.26 0.28 0.33 0.36 0.41 0.44", "r²SCAN, half a hole": "0.00 0.00 0.00 0.02 0.05 0.11 0.18 0.32 0.51 0.73 0.97 1.14 1.12 0.89 0.72 0.72 0.79 0.86 0.88 0.99 0.97 0.89 0.88 0.78 0.62 0.46 0.39 0.40 0.39 0.32 0.26 0.23 0.23 0.26 0.26 0.28 0.31 0.35 0.40 0.43 0.46", "LAK, whole hole": "0.00 0.00 0.00 0.01 0.02 0.08 0.17 0.30 0.49 0.72 0.95 1.07 1.00 0.81 0.64 0.60 0.62 0.68 0.68 0.71 0.76 0.67 0.57 0.51 0.47 0.39 0.31 0.28 0.28 0.27 0.23 0.20 0.19 0.21 0.23 0.25 0.29 0.33 0.36 0.41 0.43"}, "peaks_in_eV_(and_Mb)": {"r²SCAN, whole hole": "533.5 (1.08), 537.9 (0.82)", "r²SCAN, half a hole": "533.7 (1.16), 537.7 (1.00)", "LAK, whole hole": "533.5 (1.07), 537.9 (0.76)"}, "edge_eV": {"r²SCAN, whole hole": 531.32, "r²SCAN, half a hole": 531.29, "LAK, whole hole": 531.34}, "mean_energy_eV": {"r²SCAN, whole hole": 537.83, "r²SCAN, half a hole": 537.9, "LAK, whole hole": 537.8}}, "absorption_with_the_defect": {"cross-section_in_Mb_at_every_0.5_eV_from_528_eV": {"r²SCAN, whole hole": "0.00 0.00 0.00 0.00 0.00 0.00 0.00 0.01 0.03 0.10 0.20 0.38 0.63 0.86 0.94 0.82 0.61 0.48 0.63 0.95 1.32 1.59 1.47 1.12 0.84 0.67 0.57 0.49 0.43 0.37 0.33 0.31 0.30 0.27 0.24 0.25 0.26 0.27 0.30 0.34 0.39", "r²SCAN, half a hole": "0.00 0.00 0.00 0.00 0.00 0.00 0.01 0.03 0.06 0.12 0.22 0.39 0.59 0.81 0.95 0.88 0.67 0.56 0.61 0.68 0.88 1.02 1.15 1.27 1.30 1.26 1.08 0.90 0.75 0.63 0.53 0.46 0.39 0.32 0.31 0.32 0.32 0.33 0.35 0.40 0.46", "LAK, whole hole": "0.00 0.00 0.00 0.00 0.00 0.00 0.00 0.01 0.03 0.08 0.17 0.32 0.56 0.82 0.96 0.89 0.69 0.52 0.60 0.91 1.28 1.58 1.50 1.11 0.80 0.63 0.54 0.47 0.42 0.36 0.31 0.30 0.30 0.28 0.25 0.24 0.26 0.27 0.29 0.33 0.38"}, "peaks_in_eV_(and_Mb)": {"r²SCAN, whole hole": "534.9 (0.94), 538.6 (1.60)", "r²SCAN, half a hole": "535.1 (0.95), 540.0 (1.30)", "LAK, whole hole": "535.1 (0.97), 538.6 (1.61)"}, "edge_eV": {"r²SCAN, whole hole": 533.17, "r²SCAN, half a hole": 533.1, "LAK, whole hole": 533.3}, "mean_energy_eV": {"r²SCAN, whole hole": 539.08, "r²SCAN, half a hole": 539.58, "LAK, whole hole": 539.09}}, "change_from_the_perfect_film_eV": {"edge": {"r²SCAN, whole hole": 1.85, "r²SCAN, half a hole": 1.81, "LAK, whole hole": 1.97}, "mean energy": {"r²SCAN, whole hole": 1.25, "r²SCAN, half a hole": 1.68, "LAK, whole hole": 1.28}}, "run_times": ["r²SCAN ground state, with core levels and field gradients, in VASP, 2 runs (180 to 181 atoms): 659 to 911 s each on 16 vCPUs (AMD EPYC).", "r²SCAN single point with a core hole, and its absorption at that density, in VASP, 2 runs (180 to 181 atoms): 1,352 to 1,977 s each on 16 vCPUs (AMD EPYC, Intel Xeon).", "r²SCAN single point with half a core hole, and its absorption at that density, in VASP, 2 runs (180 to 181 atoms): 2,205 to 2,212 s each on 16 vCPUs (AMD EPYC).", "LAK single point with a core hole, and its absorption at that density, in VASP, 2 runs (180 to 181 atoms): 1,880 to 2,689 s each on 16 vCPUs (Intel Xeon).", "LAK ground state, with core levels and field gradients, in VASP, 2 runs (180 to 181 atoms): 540 to 1,057 s each on 16 vCPUs (AMD EPYC, Intel Xeon)."]}